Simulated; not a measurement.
{"material": "amorphous Zn₀.₈Al₀.₂O₁.₁ on GaSb", "family": "amorphous insulators on silicon, germanium and other cubic channels", "design": {"channel": "GaSb", "host": "Zn", "guest": "Al", "share": 0.2, "nitrogen": 0}, "what": "band alignment of amorphous Zn₀.₈Al₀.₂O₁.₁ and GaSb(001), as the mean of 10 stacks", "method": "A stack is periodic, with two abrupt interfaces on GaSb(001), and has no native oxide, interlayer, hydrogen or fixed charge. Both of the channel's faces end in Ga. The insulator has just enough extra anions to take the electrons of the faces' cut bonds. The insulator was melted and quenched between the faces by the learned potential PET-MAD, with every mass set to 25 u, under restraints that keep the channel whole, its back bonds free of anions, the anions apart and the film unpolarised. Then r²SCAN relaxed it for up to about eight steps at one k-point, with the channel's inner planes held, and lined up the two sides by the potentials at their atoms. The insulator's edges are medians over 6 cells of the glass alone, which PET-MAD quenched and r²SCAN relaxed. They are from PBE0 with 1/ε∞ of exact exchange, in one snapshot of PET-MAD's zero-point and 300 K vibrations. The channel's edges are HSE06's at r²SCAN's lattice, with the valence edge raised as spin–orbit coupling raises r²SCAN's. The code is our DFT code, but for the channel's lattice and spin–orbit shift and the glass's ε∞, which are VASP's. The optical permittivity is from r²SCAN in VASP.", "check_against_measurements": {"summary": "This method failed its check, against internal photoemission from one group on 12 channels and photoemission from seven groups on silicon. Between channels, a change in the insulator's conduction edge over the channel's valence edge was 0.68 eV off (root mean square), where 0.5 was allowed and predicting no change gives 0.70. A change of insulator was 0.69 eV off for electrons, against 0.64, and 0.87 for holes, against 0.92. Without silica, both were about twice as far off as predicting no change. Against internal photoemission, the conduction edges of insulators other than silica lay 0.5 eV too low on silicon, on average, and 0.5 eV too high on germanium. Barriers for holes were 0.7 eV too high on average, and Al₂O₃'s and HfO₂'s on silicon 0.9 to 2.3 eV too high. Nine of the alloy channels weren't compared, SiGe among them. The channel's gap, which the barrier for electrons subtracts, is unchecked, as are the density, the permittivity and the bonds.", "properties": {}}, "caveats": ["The potential feels no long-range field, and it sets where the ions near the interface end up, and so the interface's dipole. Melting eight pairs again in r²SCAN moved their mean barriers by up to 0.7 eV, and the standard errors leave that out.", "A stack has a gap if r²SCAN gives it over 0.3 eV at its one k-point. The others are averaged in, and the mean is unsound if they are the majority.", "By our own rule, a cell is partly crystallised if its cations' strongest Bragg peak is over half a perfect crystal's. Glassy ones have 0.15 to 0.4 of it, and some lie between.", "The hybrid's gaps of these glasses can miss those of real films by about 2 eV either way. Silica's is 9.9 eV against a measured 8.9 (Afanas'ev and Stesmans, 2000)."], "percent_of_stacks_with_a_gap": 80.0, "channel_gap_ev": 0.516, "values": {"electron_barrier_ev": 0.014, "hole_barrier_ev": 3.392, "insulator_gap_ev": 3.922, "density_g_cm3": 4.559, "optical_permittivity": 3.52}, "standard_errors_of_sampling": {"electron_barrier_ev": 0.069, "hole_barrier_ev": 0.078, "insulator_gap_ev": 0.048, "density_g_cm3": 0.041, "optical_permittivity": 0.026}, "standard_deviation_between_stacks_ev": 0.206, "with_the_glass_edges_from": {"r2scan": {"electron_barrier_ev": -0.706, "hole_barrier_ev": 2.028}, "hse06": {"electron_barrier_ev": -0.349, "hole_barrier_ev": 2.895}, "dielectric_dependent_pbe0_at_rest": {"electron_barrier_ev": 0.089, "hole_barrier_ev": 3.495}}, "partly_crystallised_but_counted_with_the_rest": {"stacks": "0 of 10", "cells_of_the_glass": "0 of 6"}, "definitions": "The barrier for holes is the channel's valence edge less the insulator's, and that for electrons is the insulator's conduction edge less the channel's. By our own rule, the glass's valence edge passes over one filled level for every 20 anions, which in oxides usually puts it 0.2 to 0.7 eV under the highest, and with nitrogen can put it further. Its conduction edge passes over up to as many empty levels that are spread over fewer than ten atoms.", "run_times": ["r²SCAN and HSE06 on the channel's crystal in our DFT code (8 atoms): 64 s on 16 vCPUs (AMD EPYC).", "melt, quench and vibrations of the glass with PET-MAD, 6 runs (147 atoms): 2,968 to 3,508 s each on 4 vCPUs (AMD EPYC, Intel Xeon).", "r²SCAN relaxation of the glass in our DFT code, 6 runs (147 atoms): 330 to 1,006 s each on 16 vCPUs (Intel Xeon).", "levels of the glass in our DFT code, once with HSE06 and twice with dielectric-dependent PBE0, 6 runs (147 atoms): 983 to 1,627 s each on 16 vCPUs (Intel Xeon).", "melt and quench of the insulator on the channel with PET-MAD, 10 runs (310 atoms): 1,059 to 1,862 s each on 16 vCPUs (AMD EPYC, Intel Xeon).", "r²SCAN relaxation of the stack in our DFT code, 10 runs (310 atoms): 411 to 1,276 s each on 16 vCPUs (AMD EPYC, Intel Xeon)."]}